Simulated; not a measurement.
{"formula": "Sc4As2SeS", "space_group": "P2/m", "property": "Bader charges", "method": {"name": "r²SCAN, with Bader's analysis of the density", "program": "our DFT code", "known_error": "In our tests on over 100 crystals, our DFT code's and VASP's mean charges of an element differed by 0.01 e in the median, and by about 0.3 e at most, in perchlorates, where our DFT code's match a calculation with all the electrons."}, "notes": ["A Bader charge is not an oxidation state: in a salt it's usually smaller, and in an alloy it also counts how the atoms share the space.", "Our own script averages the atoms' charges, and gives any maximum of the density on a bond between two like atoms of a non-metal or metalloid to those atoms.", "Electrons between the atoms, as in an electride, count as an atom's unless the density has a maximum there."], "values": {"mean_charges_e": {"Sc": 1.65, "As": -1.8, "Se": -1.46, "S": -1.54}, "mean_basin_volumes_Å3": {"Sc": 11.1, "As": 29.3, "Se": 28.9, "S": 26.8}}, "structure": {"cell": {"a": 6.629, "b": 3.825, "c": 6.632, "beta": 109.41}, "sites": [["Sc", "2m", 0.2414, 0, 0.7415], ["Sc", "2n", 0.2456, 0.5, 0.2539], ["As", "1a", 0, 0, 0], ["As", "1f", 0, 0.5, 0.5], ["Se", "1e", 0.5, 0.5, 0], ["S", "1g", 0.5, 0, 0.5]], "relaxed_in": "r²SCAN", "starting_structure": "a calculated one from the Alexandria database"}, "ground_state": {"method": "r²SCAN", "program": "our DFT code", "energy_above_hull_meV_per_atom": 15, "magnetic_order": "none"}, "run_times": {"this_property": ["Our DFT code, r²SCAN single point with Bader charges (8 atoms, 616 k-points): 14 s on 16 vCPUs (AMD EPYC)."]}}